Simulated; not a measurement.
{"title": "Co-reactant's ligand exchange, on α-cristobalite SiO₂(101) with 4.9 single silanols per nm²: first Hf(NEt₂)₄ binds at O–H and loses NEt₂ as HNEt₂; and in this step NH₃ replaces the grafted group's NEt₂ with NH₂, releasing HNEt₂", "sort": "co-reactant's ligand exchange", "process": "Steps of this sort occur in a co-reactant's half-cycle of atomic layer deposition. These molecules and this surface are one of many combinations that were calculated for comparison, and need not be a working process.", "equation": "O–Hf(NEt₂)₃* + NH₃ → O–Hf(NH₂)(NEt₂)₂* + HNEt₂", "notation": "A star marks what is bound to the surface. The atoms before a grafted atom count the surface's hydrogens that its ligands have taken, and it may be bonded to more. NEt₂ is diethylamido.", "surface": "α-cristobalite SiO₂(101) with 4.9 single silanols per nm², carrying the product of O–H* + Hf(NEt₂)₄ → O–Hf(NEt₂)₃* + HNEt₂. Its Hf atom is bonded to one O and one OH of the face's own", "molecules": ["Hf(NEt₂)₄, tetrakis(diethylamido)hafnium", "NH₃, ammonia", "HNEt₂, diethylamine"], "series": [{"series": "on α-cristobalite SiO₂(101) with 4.9 single silanols per nm²: first M(NEt₂)₄ binds at O–H and loses NEt₂ as HNEt₂; and in this step NH₃ replaces the grafted group's NEt₂ with NH₂, releasing HNEt₂", "what_changes": "the central atom M", "here": "Hf"}, {"series": "on α-cristobalite SiO₂(101) with 4.9 single silanols per nm²: first HfL₄ binds at O–H and loses L as HL; and in this step NH₃ replaces the grafted group's L with NH₂, releasing HL", "what_changes": "the ligand L", "here": "NEt₂"}, {"series": "on α-cristobalite SiO₂(101) with 4.9 single silanols per nm²: first Hf(NEt₂)₄ binds at O–H and loses NEt₂ as HNEt₂; and in this step HY replaces the grafted group's NEt₂ with Y, releasing HNEt₂", "what_changes": "the molecule HY", "here": "NH₃"}], "method": {"slab": "The slab was cut from the bulk crystal, with two sheets of tetrahedra. Its lowest layers are held at the bulk's places, and their cut bonds are capped with H. Its top was annealed with the learned potential PET-MAD-S 1.6, and r²SCAN+rVV10 then chose among several forms. The cell has r²SCAN+rVV10's own lattice constants. For this record DFT relaxed all but the 40 held atoms of the slab's 157 (HfSi₃₂C₁₂H₄₅N₃O₆₄), in a periodic cell of 12.86 by 12.86 Å at 99° (1.63 nm²) that is 27.5 Å high.", "dft": "Plane-wave PAW DFT in our DFT code, with a cutoff of 540 eV (around which the plane waves fade out), the Γ point alone, Gaussian smearing of 0.01 eV and a dipole correction. Each gas is one molecule in a box, at the same cutoff. Structures were converged on r²SCAN+rVV10's own forces, to 0.03 eV/Å unless a doubt says otherwise, by our optimiser, in which a learned potential only chooses the next point. Each energy is then a single point with a search for lower electronic states, magnetic ones included. The values in HSE06-D3(BJ), rev-vdW-DF2, RPBE and ωB97M-V are such single points on r²SCAN+rVV10's structures, and not those methods' own minima or saddles. RPBE has no dispersion term, so can put a state that dispersion binds, as it does a large adsorbed molecule, far too high.", "search": "Paths were searched with the potential PET-MAD (PET-MAD-S 1.6, learned from r²SCAN without spin), with D3(BJ) added. From 9 choices of reacting atoms it relaxed 287 poses with the bonds half made, tried to climb from 40 of them to saddles, and drove the bonds from 20 other starts, and found 19 paths, repeats included. The choices were of these sorts: at the grafted Hf, with the molecule's hydrogen going straight to the NEt₂; at the grafted Hf, with the molecule's proton passed on by an OH bonded to one Si; at the grafted Hf, with the molecule's proton passed on by an OH bonded to one Hf and one Si. A second learned potential made 175 further searches for saddles and relaxed 200 poses of the adsorbed gas. The path that is given began as the second potential's proposal. 4 of the lowest paths were then tried in DFT. The record gives one that runs downhill from the gas if there is one, and otherwise the lowest, preferring those without side reactions. Each saddle has a negative curvature in DFT, and was followed down on both sides. A lower path, or another reaction altogether, may exist. Any barrier between the gas and the path's start wasn't searched for in DFT.", "zero_point_terms": "They are harmonic, from the vibrations of 17 atoms at and around the reacting bonds, with all the others held. Each is for r²SCAN+rVV10's own states, and needn't suit a method whose value is between others. None is given for a value whose free molecule isn't wholly among those atoms.", "warnings": "The optimiser's points go through the program's interface for dynamics, which can warn of a trajectory's energy whenever the search jumps to an unrelated structure. A real change of electronic state at a given structure shows against its single point, and is then listed as a doubt."}, "known_errors": ["This sort of step missed our check against measurements. Against 4 measured apparent activation energies, of silanes with silica's OH and of water with Al–CH₃, with zero-point terms added, r²SCAN+rVV10 was off by 0.27 eV on average (31% of their mean size), and too low in 2. On the same structures the error was 0.26 eV (30%) in HSE06-D3(BJ), 0.28 eV (33%) in rev-vdW-DF2, 0.48 eV (56%) in RPBE. Of 5 differences over 0.3 eV between those cases, r²SCAN+rVV10 had the right sign in 3, and was off by 0.45 eV (55%) on average. One reference was measured in supercritical CO₂, and one is our slope through two measured rates. No barrier of a metal precursor, or on a nitride, was checked. As a rough test of energies, one molecule's ligand exchanges in r²SCAN+rVV10 released this share of a whole cycle's measured heat, which includes the film's condensation: 72% for Al₂O₃.", "In 97 random steps of this kind, searched with one potential, a second search with twice the tries found a path more than 0.1 eV lower, or one with no barrier, in 16, where barriers averaged 0.9 eV. Three slower ones hadn't ended, and neither search can find a mechanism that wasn't among its routes.", "On our structures, mostly of non-metals, VASP's single points repeated 133 of r²SCAN+rVV10's barriers to 0.008 eV on average (1% of their mean size), and 159 reaction energies to 0.012 eV (1%). A finer k-mesh moved such values by under 0.01 eV on average (under 1%), and by 0.17 eV at most.", "Energies are electronic ones, extrapolated to no smearing, with no zero-point, thermal or entropy terms and no spin–orbit coupling. They hold for this slab and coverage, and the slab's size wasn't varied for this case."], "doubts": ["Some of these results are doubtful; see the notes after them."], "reacting_bonds": {"site_and_mechanism": "at the grafted Hf, with the molecule's hydrogen going straight to the NEt₂", "bonds_to_form": ["H159–N130", "Hf112–N158"], "bonds_to_break": ["N158–H159"], "bonds_free_to_break_or_stay": ["Hf112–N130"]}, "outcome": "One saddle was found on the path.", "values": [{"quantity": "barrier", "definition": "The energy of the saddle less that of the adsorbed complex. The path itself starts 0.50 eV above the latter, and no barrier between those two was calculated.", "eV": {"r²SCAN+rVV10": 1.15, "HSE06-D3(BJ)": 1.11, "rev-vdW-DF2": 1.11, "RPBE": 1.07, "ωB97M-V": 1.21}, "agreement": "The slab's 4 methods with dispersion span 0.10 eV, or 9% of r²SCAN+rVV10's value.", "zero_point_term_to_add_eV": {"r²SCAN+rVV10": -0.13}}, {"quantity": "saddle's energy from the gas", "definition": "The energy of the saddle less that of the reactants apart. It's negative where the saddle lies below the gas's level.", "eV": {"r²SCAN+rVV10": 0.42, "HSE06-D3(BJ)": 0.45, "rev-vdW-DF2": 0.46, "RPBE": 0.96, "ωB97M-V": 0.55}, "agreement": "The slab's 4 methods with dispersion agree on the sign, and span 0.13 eV, or 31% of r²SCAN+rVV10's value. RPBE, without dispersion, has the same sign as r²SCAN+rVV10.", "zero_point_term_to_add_eV": {"r²SCAN+rVV10": -0.03}}, {"quantity": "reverse barrier", "definition": "The energy of the saddle less that of the path's end.", "eV": {"r²SCAN+rVV10": 0.54, "HSE06-D3(BJ)": 0.53, "rev-vdW-DF2": 0.51, "RPBE": 0.41, "ωB97M-V": 0.66}, "agreement": "The slab's 4 methods with dispersion span 0.15 eV, or 28% of r²SCAN+rVV10's value.", "zero_point_term_to_add_eV": {"r²SCAN+rVV10": -0.13}}, {"quantity": "adsorption energy", "definition": "The energy of the adsorbed complex less that of the reactants apart. It's negative where the gas binds, before it reacts. Only places near the reacting sites were searched.", "eV": {"r²SCAN+rVV10": -0.73, "HSE06-D3(BJ)": -0.66, "rev-vdW-DF2": -0.64, "RPBE": -0.11, "ωB97M-V": -0.66}, "agreement": "The slab's 4 methods with dispersion agree on the sign, and span 0.09 eV, or 12% of r²SCAN+rVV10's value. RPBE, without dispersion, has the same sign as r²SCAN+rVV10.", "zero_point_term_to_add_eV": {"r²SCAN+rVV10": 0.1}}, {"quantity": "reaction energy", "definition": "The energy of the products apart less that of the reactants apart. It's negative where the step releases energy. The surface after was relaxed from this path's end, and may not be in its lowest form.", "eV": {"r²SCAN+rVV10": 0.33, "HSE06-D3(BJ)": 0.3, "rev-vdW-DF2": 0.29, "RPBE": -0.54, "ωB97M-V": 0.37}, "agreement": "The slab's 4 methods with dispersion agree on the sign, and span 0.08 eV, or 24% of r²SCAN+rVV10's value. RPBE, without dispersion, has the opposite sign to r²SCAN+rVV10."}, {"quantity": "reaction energy to the lowest product found", "definition": "The same equation's energy, to the lowest product of a separate search over sites and conformers, which a learned potential proposed and DFT relaxed. No path to that product was calculated. This case's series take this value. Its route or site, before it relaxed: at the grafted Hf, with the molecule's proton passed on by an OH bonded to one Hf and one Si. In it O104 is bonded to H159, Si81 and Hf112; Hf112 is bonded to O98, N130, N145, N158 and O104; N158 is bonded to H161, H160 and Hf112; H159 is bonded to O104.", "eV": {"r²SCAN+rVV10": -0.03, "HSE06-D3(BJ)": -0.06, "rev-vdW-DF2": -0.06, "RPBE": -0.91, "ωB97M-V": 0.03}, "agreement": "The slab's 4 methods with dispersion lie on both sides of zero, and span 0.09 eV."}, {"quantity": "reaction energy before anything leaves", "definition": "The energy of the path's end less that of the reactants apart.", "eV": {"r²SCAN+rVV10": -0.12, "HSE06-D3(BJ)": -0.09, "rev-vdW-DF2": -0.04, "RPBE": 0.56, "ωB97M-V": -0.11}, "agreement": "The slab's 4 methods with dispersion agree on the sign, and span 0.08 eV, or 67% of r²SCAN+rVV10's value. RPBE, without dispersion, has the opposite sign to r²SCAN+rVV10.", "zero_point_term_to_add_eV": {"r²SCAN+rVV10": 0.1}}, {"quantity": "desorption energy of what leaves", "definition": "The energy of the products apart less that of the path's end. It includes the surface's relaxation afterwards, and no barrier to it was searched for.", "eV": {"r²SCAN+rVV10": 0.45, "HSE06-D3(BJ)": 0.39, "rev-vdW-DF2": 0.33, "RPBE": -1.1, "ωB97M-V": 0.48}, "agreement": "The slab's 4 methods with dispersion agree on the sign, and span 0.15 eV, or 33% of r²SCAN+rVV10's value. RPBE, without dispersion, has the opposite sign to r²SCAN+rVV10."}], "rate_constants": {"about": "log₁₀ of rates in s⁻¹ over one saddle at one site, by harmonic transition-state theory. Each takes its method's energies, and r²SCAN+rVV10's quantum vibrations of the atoms that the zero-point terms cover, with those under 50 cm⁻¹ raised to that. The spread is that of the methods with dispersion. It isn't the whole error, since tunnelling, other paths, anharmonic motion and the other atoms' entropy are left out. None is given where a barrier is too low for the theory, or from a molecule that the method binds by under 3kT. They haven't been checked against measurements, and aren't rates of growth or etching.", "tables": [{"of": "From the gas over the saddle. It's for a free site and an ideal gas at 1 Torr, and holds while adsorbed molecules mostly desorb again. None is given where they would mostly fill the site.", "rates": [{"celsius": 100, "log10_per_second": {"r²SCAN+rVV10": -3.2, "HSE06-D3(BJ)": -3.6, "rev-vdW-DF2": -3.8, "RPBE": -10.5, "ωB97M-V": -4.9}, "spread_in_decades": 1.7}, {"celsius": 200, "log10_per_second": {"r²SCAN+rVV10": -2.2, "HSE06-D3(BJ)": -2.4, "rev-vdW-DF2": -2.6, "RPBE": -7.9, "ωB97M-V": -3.5}, "spread_in_decades": 1.3}, {"celsius": 300, "log10_per_second": {"r²SCAN+rVV10": -1.4, "HSE06-D3(BJ)": -1.6, "rev-vdW-DF2": -1.8, "RPBE": -6.2, "ωB97M-V": -2.6}, "spread_in_decades": 1.2}, {"celsius": 400, "log10_per_second": {"r²SCAN+rVV10": -0.9, "HSE06-D3(BJ)": -1.1, "rev-vdW-DF2": -1.2, "RPBE": -4.9, "ωB97M-V": -1.9}, "spread_in_decades": 1.0}]}, {"of": "From the adsorbed complex over the saddle. The molecule can desorb instead, so this doesn't rank gases by how readily they react.", "rates": [{"celsius": 100, "log10_per_second": {"r²SCAN+rVV10": -1.5, "HSE06-D3(BJ)": -0.9, "rev-vdW-DF2": -0.9, "RPBE": null, "ωB97M-V": -2.2}, "spread_in_decades": 1.3}, {"celsius": 200, "log10_per_second": {"r²SCAN+rVV10": 1.5, "HSE06-D3(BJ)": 1.9, "rev-vdW-DF2": 2.0, "RPBE": null, "ωB97M-V": 0.9}, "spread_in_decades": 1.1}, {"celsius": 300, "log10_per_second": {"r²SCAN+rVV10": 3.4, "HSE06-D3(BJ)": 3.8, "rev-vdW-DF2": 3.8, "RPBE": null, "ωB97M-V": 2.9}, "spread_in_decades": 0.9}, {"celsius": 400, "log10_per_second": {"r²SCAN+rVV10": 4.8, "HSE06-D3(BJ)": 5.1, "rev-vdW-DF2": 5.2, "RPBE": null, "ωB97M-V": 4.4}, "spread_in_decades": 0.8}]}, {"of": "Backwards from the path's end over the saddle. The molecule can desorb instead, so this doesn't rank gases by how readily they react.", "rates": [{"celsius": 100, "log10_per_second": {"r²SCAN+rVV10": 6.9, "HSE06-D3(BJ)": 7.1, "rev-vdW-DF2": 7.4, "RPBE": null, "ωB97M-V": 5.3}, "spread_in_decades": 2.1}, {"celsius": 200, "log10_per_second": {"r²SCAN+rVV10": 8.1, "HSE06-D3(BJ)": 8.2, "rev-vdW-DF2": 8.5, "RPBE": null, "ωB97M-V": 6.9}, "spread_in_decades": 1.6}, {"celsius": 300, "log10_per_second": {"r²SCAN+rVV10": 8.9, "HSE06-D3(BJ)": 9.0, "rev-vdW-DF2": 9.2, "RPBE": null, "ωB97M-V": 7.9}, "spread_in_decades": 1.3}, {"celsius": 400, "log10_per_second": {"r²SCAN+rVV10": 9.5, "HSE06-D3(BJ)": 9.6, "rev-vdW-DF2": 9.8, "RPBE": null, "ωB97M-V": 8.6}, "spread_in_decades": 1.2}]}]}, "states": {"about": "All of these are r²SCAN+rVV10's, unless a key names another method. An atom's number is its place in the cell, and a bonded neighbour is any atom within about 1.3 times the sum of the covalent radii, which at a saddle can be a mere contact. Energies count from the surface before the step, with any arriving gas far away. An imaginary wavenumber is from DFT's curvature along a direction that the optimiser's model gave, so its size is a lower limit. Stiff vibrations are the harmonic ones above 1300 cm⁻¹, of the atoms around the reacting bonds alone. A slab's gap and edges are those of the whole thin slab at its k-points, surface states and underside included, so they aren't the material's own. Where a molecule has no bound empty level, its LUMO is a state of its box. The dipole is the whole cell's, and is positive where its positive end is on top.", "in_order": [{"state": "the surface before the step", "is": "a minimum", "lengths_Å": {"Hf112–N130": 2.02}, "bonded_neighbours_Å": {"Hf112": "O98 1.99, O104 2.52, N130 2.02, N145 2.05, N115 2.12", "N130": "C131 1.46, C129 1.46, Hf112 2.02"}, "bader_charges_e": {"Hf112": 2.51, "N130": -1.24}, "gap_eV": {"r²SCAN+rVV10": 3.78, "HSE06-D3(BJ)": 4.58}, "band_edges_from_the_vacuum_eV": {"r²SCAN+rVV10": {"highest_filled": -4.93, "lowest_empty": -1.16}, "HSE06-D3(BJ)": {"highest_filled": -5.55, "lowest_empty": -0.97}}, "dipole_e_Å": 0.32}, {"state": "the arriving gas", "is": "a molecule of NH₃", "lengths_Å": {"N158–H159": 1.01}, "stiff_vibrations_per_cm": [1670, 1671, 3475, 3592, 3594], "bonded_neighbours_Å": {"N158": "H161 1.01, H159 1.01, H160 1.01", "H159": "N158 1.01"}, "bader_charges_e": {"N158": -1.05, "H159": 0.35}, "homo_lumo_gap_eV": {"r²SCAN+rVV10": 6.23, "HSE06-D3(BJ)": 6.76}}, {"state": "the adsorbed complex", "is": "a minimum off the path, the lowest that was found with the gas whole, which may lie at another site", "energy_eV": -0.73, "lengths_Å": {"N158–H159": 1.02, "N158–H108": 1.6, "N158–O104": 2.63}, "bonded_neighbours_Å": {"O104": "H108 1.05, Si81 1.64, Hf112 2.45", "H108": "O104 1.05", "N158": "H161 1.01, H160 1.02, H159 1.02", "H159": "N158 1.02"}, "bader_charges_e": {"O104": -1.52, "H108": 0.63, "N158": -1.1, "H159": 0.42, "sum over the atoms from the gas": 0.09}, "gap_eV": {"r²SCAN+rVV10": 3.67, "HSE06-D3(BJ)": 4.44}, "dipole_e_Å": 0.39}, {"state": "the path's start", "is": "a minimum", "energy_eV": -0.22, "lengths_Å": {"H159–N130": 2.66, "Hf112–N158": 2.44, "N158–H159": 1.01, "Hf112–N130": 2.05}, "other_bonds_since_the_reactants": "O104–Hf112 parted"}, {"state": "the saddle", "is": "a saddle", "energy_eV": 0.42, "lengths_Å": {"H159–N130": 1.31, "Hf112–N158": 2.29, "N158–H159": 1.31, "Hf112–N130": 2.24}, "angles_deg": {"N158–H159–N130": 142, "Hf112–N130–H159": 74, "H159–N158–Hf112": 72, "N130–Hf112–N158": 66}, "imaginary_wavenumber_per_cm": 1262, "bonded_neighbours_Å": {"Hf112": "O98 2.00, N145 2.04, N115 2.07, N130 2.24, N158 2.29, H159 2.26", "N130": "H159 1.31, C129 1.47, C131 1.47, Hf112 2.24", "N158": "H161 1.01, H160 1.01, H159 1.31, Hf112 2.29", "H159": "N130 1.31, N158 1.31, Hf112 2.26"}, "bader_charges_e": {"Hf112": 2.54, "N130": -1.24, "N158": -1.29, "H159": 0.48}, "gap_eV": {"r²SCAN+rVV10": 4.25, "HSE06-D3(BJ)": 4.97}, "dipole_e_Å": 0.69, "other_bonds_since_the_reactants": "O104–Hf112 parted"}, {"state": "the path's end", "is": "a minimum", "energy_eV": -0.12, "lengths_Å": {"H159–N130": 1.02, "Hf112–N158": 2.1, "N158–H159": 2.31, "Hf112–N130": 2.38}, "bonded_neighbours_Å": {"Hf112": "N145 2.04, N115 2.09, N158 2.10, N130 2.38, O98 2.06", "N130": "H159 1.02, C129 1.48, C131 1.49, Hf112 2.38", "N158": "H161 1.01, H160 1.01, Hf112 2.10", "H159": "N130 1.02"}, "bader_charges_e": {"Hf112": 2.54, "N130": -1.12, "N158": -1.33, "H159": 0.39}, "gap_eV": {"r²SCAN+rVV10": 4.22, "HSE06-D3(BJ)": 4.92}, "dipole_e_Å": 0.73, "other_bonds_since_the_reactants": "O104–Hf112 parted"}, {"state": "the surface after the step", "is": "a minimum", "lengths_Å": {"Hf112–N158": 2.02}, "stiff_vibrations_per_cm": [1541, 3522, 3617, 3726], "bonded_neighbours_Å": {"Hf112": "O98 1.99, O104 2.51, N158 2.02, N145 2.03, N115 2.11", "N158": "H160 1.01, H161 1.01, Hf112 2.02"}, "bader_charges_e": {"Hf112": 2.54, "N158": -1.31}, "gap_eV": {"r²SCAN+rVV10": 3.96, "HSE06-D3(BJ)": 4.76}, "band_edges_from_the_vacuum_eV": {"r²SCAN+rVV10": {"highest_filled": -5.13, "lowest_empty": -1.17}, "HSE06-D3(BJ)": {"highest_filled": -5.76, "lowest_empty": -1.0}}, "dipole_e_Å": 0.34}, {"state": "the leaving gas", "is": "a molecule of C₄H₁₁N", "lengths_Å": {"H159–N130": 1.02}, "bonded_neighbours_Å": {"N130": "H159 1.02, C131 1.45, C129 1.45", "H159": "N130 1.02"}, "bader_charges_e": {"N130": -1.04, "H159": 0.33}, "homo_lumo_gap_eV": {"r²SCAN+rVV10": 5.15, "HSE06-D3(BJ)": 5.58}}]}, "structures": {"about": "Positions in Å of the reacting groups and the atoms that hold them, with the vacuum along +z. The slab is periodic in its plane, so two bonded atoms may be printed a cell apart. The minima and saddles are r²SCAN+rVV10's.", "the path's start": "O98 1.44 11.30 13.89; Hf112 1.59 11.45 15.88; N115 2.04 13.49 16.16; C128 -2.50 11.78 16.24; C129 -1.32 11.24 17.05; N130 -0.27 10.64 16.25; C131 -0.73 9.51 15.44; C132 -1.43 8.41 16.22; H133 -2.15 12.50 15.49; H134 -3.02 10.98 15.72; H135 -3.22 12.29 16.89; H136 -1.71 10.52 17.79; H137 -0.90 12.06 17.64; H138 0.13 9.08 14.93; H139 -1.40 9.85 14.64; H140 -2.41 8.73 16.58; H141 -1.59 7.54 15.57; H142 -0.84 8.08 17.08; N145 3.11 10.07 16.12; N158 1.59 11.39 18.32; H159 1.13 10.50 18.51; H160 2.52 11.34 18.70; H161 1.08 12.10 18.84", "the saddle": "O98 1.34 11.22 13.97; Hf112 1.67 11.40 15.94; N115 2.15 13.40 16.14; C128 -1.94 12.23 15.70; C129 -1.45 11.28 16.79; N130 -0.31 10.45 16.37; C131 -0.71 9.30 15.54; C132 -1.51 8.24 16.27; H133 -1.11 12.84 15.34; H134 -2.34 11.68 14.85; H135 -2.72 12.89 16.07; H136 -2.28 10.64 17.13; H137 -1.14 11.85 17.67; H138 0.20 8.84 15.15; H139 -1.26 9.64 14.66; H140 -2.51 8.59 16.55; H141 -1.64 7.36 15.63; H142 -1.00 7.91 17.18; N145 3.22 10.07 16.05; N158 1.33 10.95 18.16; H159 0.38 10.36 17.48; H160 1.99 10.34 18.62; H161 0.97 11.59 18.85", "the path's end": "O98 1.31 11.20 14.04; Hf112 1.73 11.45 16.04; N115 2.08 13.51 16.04; C128 -1.82 12.18 15.67; C129 -1.44 11.19 16.75; N130 -0.33 10.30 16.33; C131 -0.75 9.24 15.38; C132 -1.62 8.17 16.01; H133 -0.94 12.70 15.28; H134 -2.31 11.68 14.82; H135 -2.52 12.92 16.05; H136 -2.31 10.60 17.05; H137 -1.09 11.71 17.65; H138 0.16 8.78 14.98; H139 -1.25 9.71 14.54; H140 -2.59 8.56 16.33; H141 -1.81 7.38 15.28; H142 -1.12 7.71 16.86; N145 3.34 10.19 16.07; N158 1.60 11.24 18.12; H159 0.00 9.85 17.19; H160 2.24 10.65 18.63; H161 1.04 11.72 18.82"}, "notes_on_the_results": {"doubts": ["The path's start lies 0.50 eV above the adsorbed complex. No path up to it was converged, so a higher saddle may lie there. Or a much easier way may start from that complex."]}, "run_times": ["search for the lowest product with the learned potential PET-MAD and D3(BJ), 2 runs (161 to 173 atoms): 1,101 to 1,316 s each on 16 vCPUs (AMD EPYC).", "first guesses at the step's saddles with the learned potential PET-MAD and D3(BJ), 2 runs (161 to 173 atoms): 710 to 960 s each on 16 vCPUs (AMD EPYC, Intel Xeon).", "relaxations with a learned potential, and not DFT, 3 runs (145 to 161 atoms): 39 to 65 s each on one shared H100.", "checks of the proposed structures with the learned potential PET-MAD and D3(BJ), 3 runs (161 to 173 atoms): 91 to 731 s each on 8 vCPUs (AMD EPYC, Intel Xeon).", "r²SCAN+rVV10 relaxation in our DFT code, with the learned potential PET-MAD choosing the steps, 16 runs (112 to 161 atoms): 40 to 440 s each on 16 vCPUs (AMD EPYC, AMD EPYC 9755, Intel Xeon).", "r²SCAN+rVV10 single point in our DFT code, with a search for lower electronic states, 19 runs (112 to 161 atoms): 43 to 399 s each on 16 vCPUs (AMD EPYC, AMD EPYC 9755, Intel Xeon).", "r²SCAN+rVV10 relaxation of a molecule in our DFT code, with the learned potential PET-MAD choosing the steps (61 atoms): 201 s on 16 vCPUs (AMD EPYC).", "r²SCAN+rVV10 single point of a molecule in our DFT code, with a search for lower electronic states (61 atoms): 147 s on 16 vCPUs (AMD EPYC).", "search for the step's paths with the learned potential PET-MAD and D3(BJ) (161 atoms): 7,940 s on 16 vCPUs (Intel Xeon).", "searches for saddles and their ends with a learned potential, and not DFT, 3 runs (161 atoms): 21 to 732 s each on one shared H100.", "turning groups about their bonds, with no energies: 5 s on 4 vCPUs (Intel Xeon).", "r²SCAN+rVV10 relaxation of a molecule in our DFT code, with the learned potential PET-MAD choosing the steps, 3 runs (4 to 16 atoms): 14 to 64 s each on 8 vCPUs (AMD EPYC, AMD EPYC 9755).", "r²SCAN+rVV10 single point of a molecule in our DFT code, with a search for lower electronic states, 3 runs (4 to 16 atoms): 18 to 71 s each on 8 vCPUs (AMD EPYC, AMD EPYC 9755).", "r²SCAN+rVV10 search for saddles and their ends in our DFT code, with the learned potential PET-MAD choosing the steps (161 atoms): 2,414 s on 16 vCPUs (Intel Xeon).", "rev-vdW-DF2 single point in our DFT code, with a search for lower electronic states, 2 runs (145 to 157 atoms): 160 to 622 s each on 16 vCPUs (AMD EPYC 9755, Intel Xeon).", "RPBE single point in our DFT code, with a search for lower electronic states, 2 runs (145 to 157 atoms): 36 to 59 s each on 16 vCPUs (AMD EPYC, Intel Xeon).", "HSE06-D3(BJ) single point in our DFT code, with a search for lower electronic states, 2 runs (145 to 157 atoms): 225 to 1,046 s each on 16 vCPUs (AMD EPYC, Intel Xeon).", "ωB97M-V single point in our DFT code, with a search for lower electronic states, 2 runs (145 to 157 atoms): 661 to 707 s each on 16 vCPUs (AMD EPYC).", "rev-vdW-DF2 single point of a molecule in our DFT code, with a search for lower electronic states, 2 runs (4 to 16 atoms): 10 to 138 s each on 8 vCPUs (AMD EPYC, Intel Xeon).", "RPBE single point of a molecule in our DFT code, with a search for lower electronic states, 2 runs (4 to 16 atoms): 6 to 100 s each on 8 vCPUs (AMD EPYC, Intel Xeon).", "HSE06-D3(BJ) single point of a molecule in our DFT code, with a search for lower electronic states, 2 runs (4 to 16 atoms): 11 to 63 s each on 8 vCPUs (AMD EPYC, AMD EPYC 9755).", "ωB97M-V single point of a molecule in our DFT code, with a search for lower electronic states, 2 runs (4 to 16 atoms): 31 to 306 s each on 8 vCPUs (AMD EPYC, Intel Xeon).", "rev-vdW-DF2 single points on 4 structures in our DFT code, with a search for lower electronic states (161 atoms): 771 s on 16 vCPUs (Intel Xeon).", "RPBE single points on 4 structures in our DFT code, with a search for lower electronic states (161 atoms): 192 s on 16 vCPUs (AMD EPYC).", "HSE06-D3(BJ) single points on 4 structures in our DFT code, with a search for lower electronic states (161 atoms): 1,342 s on 16 vCPUs (AMD EPYC).", "ωB97M-V single points on 4 structures in our DFT code, with a search for lower electronic states (161 atoms): 4,024 s on 16 vCPUs (Intel Xeon).", "r²SCAN+rVV10 force constants by finite differences in our DFT code, 5 runs (145 to 161 atoms): 936 to 3,643 s each on 16 vCPUs (AMD EPYC, Intel Xeon).", "r²SCAN+rVV10 force constants by finite differences in our DFT code, 2 runs (4 to 16 atoms): 44 to 632 s each on 8 vCPUs (AMD EPYC, Intel Xeon)."]}